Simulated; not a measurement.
{"title": "HF replacing CH₃ on (*O)₃Si(CH₃), with a second HF as the proton's relay, on amorphous SiO₂ with 4.1 Si–CH₃ per nm², at site 3", "sort": "exchange of an end group", "process": "chemical etching, by neutral molecules or atoms in a vacuum, with no ions, light or solvent", "equation": "(*O)₃Si(CH₃) + HF(g) + HF(g) → (*O)₃SiF + CH₄(g) + HF(g)", "notation": "A star marks an atom that is bound to the rest of the solid, a dot a dangling bond, and (g) one molecule or atom in the gas.", "surface": "amorphous SiO₂ with 4.1 Si–CH₃ per nm². The values are those of this slab's site 3 alone, and a glass's other sites can differ widely, even with the same formula.", "molecules": ["HF, hydrogen fluoride"], "series": [{"series": "A molecule breaks one of a surface atom's bonds (the etchant: HF; the surface: amorphous SiO₂ with 4.1 Si–CH₃ per nm²; the site: 3; the bond: to CH₃; the atom's end groups: (CH₃); the atom's bonds to the solid: 3)", "what_changes": "the proton's relay", "here": "HF"}, {"series": "A molecule breaks one of a surface atom's bonds (the etchant: HF; the proton's relay: HF; the atom's end groups: (CH₃); the atom's bonds to the solid: 3; the kind of bond: an end group's)", "what_changes": "the surface and its site", "here": "amorphous SiO₂ with 4.1 Si–CH₃ per nm²; site 3; (*O)₃Si(CH₃); bond to CH₃"}], "method": {"slab": "The slab was cut from a glass that the learned potential PET-MAD-S 1.6 quenched from the melt, and that r²SCAN+rVV10 relaxed to zero stress. Its lower part is held, and the cut bonds there are capped with H or OH. That potential chose which silanols to condense, and annealed the top, and r²SCAN+rVV10 then chose among several forms. CH₃ took the place of every silanol's OH, and one Si bears two. For this record DFT relaxed all but the 34 held atoms of the slab's 113 (Si₂₉C₆H₂₄O₅₄), in a periodic cell of 12.05 by 12.04 Å at 91° (1.45 nm²) that is 27.5 Å high. The cell's sides and the held atoms' places were set beforehand, with our DFT code, another plane-wave PAW code.", "dft": "Plane-wave PAW DFT in VASP 6.6.1, with a cutoff of 500 eV, the Γ point alone, Gaussian smearing of 0.01 eV and a dipole correction. Each gas is one molecule in a box, at the same cutoff. The PAW datasets are VASP's C_GW_new, F_GW_new, H_GW, O_GW_new and Si, whose projectors are applied in real space on slabs. Structures were converged on r²SCAN+rVV10's own forces, to 0.03 eV/Å unless a doubt says otherwise, by our optimiser, in which a learned potential only chooses the next point. Each energy is then a single point from a fresh start, with its total moment held at a whole number. Where a closed shell on a slab had orbitals that polarise easily, or a narrow gap, a start with opposed moments was tried too, and a triplet if that won, if the gap was narrow or, in r²SCAN+rVV10, if one atom had filled and empty levels close together. A molecule with a small gap was tried at other total moments. Other methods began from r²SCAN+rVV10's moments, and on a slab kept an open shell's total. The lowest state is given, and that search can miss a lower one. The values in HSE06-D3(BJ), rev-vdW-DF2 and RPBE are such single points on r²SCAN+rVV10's structures, and not those methods' own minima or saddles. RPBE has no dispersion term, so can put a state that dispersion binds, as it does a large adsorbed molecule, far too high. Short launches in RPBE start each run, seed its spins, and print the charges of r²SCAN+rVV10's orbitals, which they then hold still. Their energies and forces, of which VASP can warn, aren't used. HSE06's exact exchange is on VASP's coarser grid (PRECFOCK = Fast), which by an estimate puts about 1% of such cases off by 0.02 to 0.05 eV, or over 10% of a small value.", "search": "Paths were searched with the potential PET-MAD (PET-MAD-S 1.6, learned from r²SCAN without spin), with D3(BJ) added. From 1 choice of reacting atoms it relaxed 179 poses with the bonds half made, tried to climb from 26 of them to saddles, and drove the bonds from 16 other starts, and found 42 paths, repeats included. 4 of the lowest paths were then tried in DFT. The record gives one that runs downhill from the gas if there is one, and otherwise the lowest, preferring those without side reactions. Each saddle has a negative curvature in DFT, and was followed down on both sides. A lower path, or another reaction altogether, may exist. Any barrier between the gas and the path's start wasn't searched for in DFT. Beside those counts, a second search from 40 new starts, with another learned potential, offered DFT one further path. The lowest product was also sought by a second search, from new starts. Adsorbed forms were then sought again, by 236 relaxations on PET-MAD, this time also keeping those in which a proton passes to a base. DFT relaxed none of the new forms.", "clusters": "A value “on a cluster” is the slab's in HSE06-D3(BJ), plus the named method's less HSE06-D3(BJ)'s on CH8F2O3Si, which is cut from each structure around the reacting atoms, with H on its 3 cut bonds. A gas is its own cluster. Those runs are PySCF's, all-electron and scalar-relativistic (X2C), with density fitting and no counterpoise correction. The functionals are in x2c-TZVPPall with added diffuse functions, and the VV10 and rVV10 terms are evaluated on densities that were converged without them. CCSD(T) is on restricted Hartree–Fock orbitals in x2c-TZVPPall, with a frozen core, and without the empty natural orbitals that MP2 and HSE06 hardly fill. MP2 adds those orbitals and the step to x2c-QZVPPall with diffuse functions, without extrapolating. Whatever the cluster leaves out, such as most of a molecule's binding by dispersion, stays the hybrid's. As a test of the cut, the change from r²SCAN+rVV10 to HSE06-D3(BJ) in the barrier differs by 0.05 eV between cluster and slab, or 2% of that value. In six steps of deposition, ωB97M-V's values on a cluster lay a mean 0.07 eV (6%) from its values on the whole slab in our DFT code, mostly binding more, and 0.19 eV (25%) for one adsorption.", "zero_point_terms": "They are harmonic, from the vibrations of 12 atoms at and around the reacting bonds, with all the others held. DFT's are from central differences of 0.03 Å, which soften the turning of an X–H, so that a free H₂'s or HF's reads up to about 200i cm⁻¹. "}, "known_errors": ["Where 17 saddles from the same search were set against experiments, mostly for small molecules on silicon and metals, r²SCAN+rVV10's energy from the gas was off by 0.38 eV on average (70% of their mean size), and too low in 16. Against seven measured activation energies of eliminations from silanes, halodisilanes and germanes in the gas, r²SCAN+rVV10 with zero-point terms was off by 0.18 eV on average (8%), and missed our mark on the changes between like reactions (0.28 eV off, or about 100% of their mean size). On those molecules ωB97M-V (7%) and CCSD(T) (5%) met our marks. The highest step of one atom's removal didn't predict the measured activation energies of eight whole etches of Si and SiO₂, and missed our mark. Three of those, all by halogens or their atoms, had a stage for which no path to a stable product was found, and the other five were off by 0.8 eV on average (about 80%). These checks, and any counts of repeated searches, are from calculations in our DFT code, another code. The quickest 26 of 28 steps that were searched afresh in both codes had the same sort of outcome, though in one a search found only a part of the path. Their r²SCAN+rVV10 barriers and other energies differed by a mean 0.018 eV (under 2%), and by at most 0.05 eV but for two reaction energies (0.13 and 0.28 eV), whose searches probably found different products. The other 2 weren't compared.", "In a random 44 steps with a whole barrier, a harder search from another seed moved that by a mean 0.04 eV (3%), and lowered no highest saddle by over 0.05 eV, but in two it found only a barrier 0.3 or 0.5 eV (5 or 48%) higher. Of eight with a partial or stray path, it lowered one by 1.05 eV (75% of those barriers' mean). Of 11 with no barrier, it gave a saddle in one. ", "Energies are electronic ones, extrapolated to no smearing, with no zero-point, thermal or entropy terms and no spin–orbit coupling. They hold for this slab and coverage, and the slab's size wasn't varied for this case.", "A lower adsorbed form may still lie nearby. "], "doubts": ["This is one patch of 1.5 nm² of one glass, whose sites differ from each other and from other patches'. It has strained small rings, and hollows about 5 Å deep. Its CH₃ are crowded, so taking one off can also release strain.", "Some of these results are doubtful; see the notes after them."], "reacting_bonds": {"mechanism_searched": "The reacting Si atom gains F, and the C atom from which it parts gains H. The proton goes by way of a second HF, which takes it and gives up one of its own.", "site_and_mechanism": "by a relay", "bonds_to_form": ["Si74–F114", "F116–H115", "C94–H117"], "bonds_to_break": ["F114–H115", "F116–H117", "Si74–C94"]}, "outcome": "One saddle was found on the path.", "values": [{"quantity": "barrier", "definition": "The energy of the saddle less that of the adsorbed complex. The path itself starts 0.52 eV above the latter, and no barrier between those two was calculated.", "eV": {"r²SCAN+rVV10": 2.34, "CCSD(T) on a cluster": 2.74, "HSE06-D3(BJ)": 2.55, "rev-vdW-DF2": 2.33, "RPBE": 2.56, "ωB97M-V on a cluster": 2.54}, "agreement": "The slab's 3 methods with dispersion span 0.22 eV, or 9% of r²SCAN+rVV10's value.", "zero_point_term_to_add_eV": {"r²SCAN+rVV10": -0.07}}, {"quantity": "saddle's energy from the gas", "definition": "The energy of the saddle less that of the reactants apart. It's negative where the saddle lies below the gas's level.", "eV": {"r²SCAN+rVV10": 1.35, "CCSD(T) on a cluster": 1.94, "HSE06-D3(BJ)": 1.66, "rev-vdW-DF2": 1.42, "RPBE": 2.14, "ωB97M-V on a cluster": 1.69}, "agreement": "The slab's 3 methods with dispersion agree on the sign, and span 0.31 eV, or 23% of r²SCAN+rVV10's value. RPBE, without dispersion, has the same sign as r²SCAN+rVV10.", "zero_point_term_to_add_eV": {"r²SCAN+rVV10": 0.07}}, {"quantity": "reverse barrier", "definition": "The energy of the saddle less that of the path's end.", "eV": {"r²SCAN+rVV10": 3.58, "CCSD(T) on a cluster": 4.1, "HSE06-D3(BJ)": 3.73, "rev-vdW-DF2": 3.45, "RPBE": 3.8, "ωB97M-V on a cluster": 3.81}, "agreement": "The slab's 3 methods with dispersion span 0.28 eV, or 8% of r²SCAN+rVV10's value.", "zero_point_term_to_add_eV": {"r²SCAN+rVV10": -0.06}}, {"quantity": "adsorption energy", "definition": "The energy of the adsorbed complex less that of the reactants apart. It's negative where the gas binds, before it reacts. Only places near the reacting sites were searched.", "eV": {"r²SCAN+rVV10": -0.99, "CCSD(T) on a cluster": -0.8, "HSE06-D3(BJ)": -0.89, "rev-vdW-DF2": -0.92, "RPBE": -0.41, "ωB97M-V on a cluster": -0.85}, "agreement": "The slab's 3 methods with dispersion agree on the sign, and span 0.10 eV, or 10% of r²SCAN+rVV10's value. RPBE, without dispersion, has the same sign as r²SCAN+rVV10.", "zero_point_term_to_add_eV": {"r²SCAN+rVV10": 0.14}}, {"quantity": "reaction energy", "definition": "The energy of the products apart less that of the reactants apart. It's negative where the step releases energy. The surface after was relaxed from this path's end, and may not be in its lowest form.", "eV": {"r²SCAN+rVV10": -1.71, "CCSD(T) on a cluster": -1.67, "HSE06-D3(BJ)": -1.55, "rev-vdW-DF2": -1.55, "RPBE": -1.69, "ωB97M-V on a cluster": -1.61}, "agreement": "The slab's 3 methods with dispersion agree on the sign, and span 0.16 eV, or 9% of r²SCAN+rVV10's value. RPBE, without dispersion, has the same sign as r²SCAN+rVV10.", "zero_point_term_to_add_eV": {"r²SCAN+rVV10": 0.04}}, {"quantity": "reaction energy before anything leaves", "definition": "The energy of the path's end less that of the reactants apart.", "eV": {"r²SCAN+rVV10": -2.22, "CCSD(T) on a cluster": -2.16, "HSE06-D3(BJ)": -2.06, "rev-vdW-DF2": -2.04, "RPBE": -1.65, "ωB97M-V on a cluster": -2.12}, "agreement": "The slab's 3 methods with dispersion agree on the sign, and span 0.18 eV, or 8% of r²SCAN+rVV10's value. RPBE, without dispersion, has the same sign as r²SCAN+rVV10.", "zero_point_term_to_add_eV": {"r²SCAN+rVV10": 0.13}}, {"quantity": "desorption energy of what leaves", "definition": "The energy of the products apart less that of the path's end. It includes the surface's relaxation afterwards, and no barrier to it was searched for.", "eV": {"r²SCAN+rVV10": 0.52, "CCSD(T) on a cluster": 0.49, "HSE06-D3(BJ)": 0.51, "rev-vdW-DF2": 0.48, "RPBE": -0.03, "ωB97M-V on a cluster": 0.5}, "agreement": "The slab's 3 methods with dispersion agree on the sign, and span 0.04 eV, or 8% of r²SCAN+rVV10's value.", "zero_point_term_to_add_eV": {"r²SCAN+rVV10": -0.09}}], "rate_constants": {"about": "log₁₀ of rates in s⁻¹ over one saddle at one site, by harmonic transition-state theory. Each takes its method's energies, and r²SCAN+rVV10's quantum vibrations of the atoms that the zero-point terms cover, with those under 50 cm⁻¹ raised to that. The spread is that of the methods with dispersion. It isn't the whole error, since tunnelling, other paths, anharmonic motion and the other atoms' entropy are left out. None is given where a barrier is too low for the theory, or from a molecule that the method binds by under 3kT. They haven't been checked against measurements, and aren't rates of growth or etching.", "tables": [{"of": "From the adsorbed complex over the saddle. The molecule can desorb instead, so this doesn't rank gases by how readily they react.", "rates": [{"celsius": 25, "log10_per_second": {"r²SCAN+rVV10": -26.8, "CCSD(T) on a cluster": -33.6, "HSE06-D3(BJ)": -30.3, "rev-vdW-DF2": -26.7, "RPBE": -30.4, "ωB97M-V on a cluster": -30.1}, "spread_in_decades": 6.9}, {"celsius": 250, "log10_per_second": {"r²SCAN+rVV10": -10.5, "CCSD(T) on a cluster": -14.4, "HSE06-D3(BJ)": -12.5, "rev-vdW-DF2": -10.4, "RPBE": -12.6, "ωB97M-V on a cluster": -12.4}, "spread_in_decades": 4.0}, {"celsius": 600, "log10_per_second": {"r²SCAN+rVV10": -1.9, "CCSD(T) on a cluster": -4.3, "HSE06-D3(BJ)": -3.1, "rev-vdW-DF2": -1.9, "RPBE": -3.2, "ωB97M-V on a cluster": -3.1}, "spread_in_decades": 2.4}]}, {"of": "Backwards from the path's end over the saddle. The molecule can desorb instead, so this doesn't rank gases by how readily they react.", "rates": [{"celsius": 25, "log10_per_second": {"r²SCAN+rVV10": -49.0, "CCSD(T) on a cluster": -57.9, "HSE06-D3(BJ)": -51.6, "rev-vdW-DF2": -46.9, "RPBE": null, "ωB97M-V on a cluster": -53.0}, "spread_in_decades": 11.0}, {"celsius": 250, "log10_per_second": {"r²SCAN+rVV10": -24.0, "CCSD(T) on a cluster": -29.1, "HSE06-D3(BJ)": -25.5, "rev-vdW-DF2": -22.8, "RPBE": null, "ωB97M-V on a cluster": -26.3}, "spread_in_decades": 6.3}, {"celsius": 600, "log10_per_second": {"r²SCAN+rVV10": -10.8, "CCSD(T) on a cluster": -13.8, "HSE06-D3(BJ)": -11.7, "rev-vdW-DF2": -10.1, "RPBE": null, "ωB97M-V on a cluster": -12.1}, "spread_in_decades": 3.7}]}]}, "notes": ["A separate search over sites and conformers found no product of this equation alone that lies more than 0.05 eV below this path's."], "states": {"about": "All of these are r²SCAN+rVV10's, unless a key names another method. An atom's number is its place in the cell, and a bonded neighbour is any atom within about 1.3 times the sum of the covalent radii, which at a saddle can be a mere contact. Energies count from the surface before the step, with any arriving gas far away. An imaginary wavenumber is from DFT's curvature along a direction that the optimiser's model gave, so its size is roughly a lower limit. Stiff vibrations are the harmonic ones above 1300 cm⁻¹, of the atoms around the reacting bonds alone. A slab's gap and edges are those of the whole thin slab at its k-points, surface states and underside included, so they aren't the material's own. Where a molecule has no bound empty level, its LUMO is a state of its box. The dipole is the whole cell's, and is positive where its positive end is on top. Bader's charges are from VASP's smooth valence density, in basins that critic2 found, and in tests lay up to 0.23 e from those of our DFT code (about 6% of Si's, and 10% of H's). ", "in_order": [{"state": "the surface before the step", "is": "a minimum", "lengths_Å": {"Si74–C94": 1.84}, "stiff_vibrations_per_cm": [1444, 1447, 3038, 3106, 3179], "bonded_neighbours_Å": {"Si74": "O77 1.61, O78 1.64, O63 1.66, C94 1.84", "C94": "H95 1.09, H96 1.09, H97 1.09, Si74 1.84"}, "bader_charges_e": {"Si74": 3.12, "C94": -0.75}, "gap_eV": {"r²SCAN+rVV10": 6.14, "HSE06-D3(BJ)": 6.96}, "band_edges_from_the_vacuum_eV": {"r²SCAN+rVV10": {"highest_filled": -7.25, "lowest_empty": -1.11}, "HSE06-D3(BJ)": {"highest_filled": -7.94, "lowest_empty": -0.98}}, "dipole_e_Å": 0.11}, {"state": "the first arriving gas", "is": "a molecule of HF", "lengths_Å": {"F114–H115": 0.92}, "stiff_vibrations_per_cm": [4055], "bonded_neighbours_Å": {"F114": "H115 0.92", "H115": "F114 0.92"}, "bader_charges_e": {"F114": -0.77, "H115": 0.77}, "homo_lumo_gap_eV": {"r²SCAN+rVV10": 9.72, "HSE06-D3(BJ)": 10.73}}, {"state": "the second arriving gas", "is": "a molecule of HF", "lengths_Å": {"F116–H117": 0.92}, "stiff_vibrations_per_cm": [4055], "bonded_neighbours_Å": {"F116": "H117 0.92", "H117": "F116 0.92"}, "bader_charges_e": {"F116": -0.77, "H117": 0.77}, "homo_lumo_gap_eV": {"r²SCAN+rVV10": 9.72, "HSE06-D3(BJ)": 10.73}}, {"state": "the adsorbed complex", "is": "a minimum off the path, the lowest that was found with the gas whole, which may lie at another site", "energy_eV": -0.99, "lengths_Å": {"F116–H115": 1.63, "F114–H115": 0.94, "F116–H117": 0.96, "H117–O77": 1.58, "H117–Si74": 2.72}, "stiff_vibrations_per_cm": [1443, 1446, 3038, 3108, 3135, 3181, 3623], "bonded_neighbours_Å": {"Si74": "O78 1.63, O77 1.64, O63 1.66, C94 1.83", "O77": "Si69 1.64, Si74 1.64", "F114": "H115 0.94", "H115": "F114 0.94", "F116": "H117 0.96", "H117": "F116 0.96"}, "bader_charges_e": {"Si74": 3.12, "O77": -1.62, "F114": -0.82, "H115": 0.8, "F116": -0.8, "H117": 0.77, "sum over the atoms from the gas": -0.06}, "gap_eV": {"r²SCAN+rVV10": 6.16, "HSE06-D3(BJ)": 7.01}, "dipole_e_Å": 0.01}, {"state": "the path's start", "is": "a minimum", "energy_eV": -0.46, "lengths_Å": {"Si74–F114": 3.96, "F116–H115": 1.73, "C94–H117": 2.12, "F114–H115": 0.93, "F116–H117": 0.94, "Si74–C94": 1.85}}, {"state": "the saddle", "is": "a saddle", "energy_eV": 1.35, "lengths_Å": {"Si74–F114": 2.3, "F116–H115": 1.18, "C94–H117": 1.2, "F114–H115": 1.11, "F116–H117": 1.52, "Si74–C94": 2.05}, "angles_deg": {"H115–F114–Si74": 95, "C94–Si74–F114": 75, "F114–H115–F116": 159, "H117–F116–H115": 77, "F116–H117–C94": 154, "Si74–C94–H117": 70}, "imaginary_wavenumber_per_cm": 493, "bonded_neighbours_Å": {"Si74": "O77 1.59, O78 1.60, O63 1.67, C94 2.05", "C94": "H95 1.08, H97 1.10, H96 1.10, H117 1.20, Si74 2.05", "F114": "H115 1.11", "H115": "F114 1.11, F116 1.18", "F116": "H115 1.18", "H117": "C94 1.20"}, "bader_charges_e": {"Si74": 3.16, "C94": -0.73, "F114": -0.8, "H115": 0.73, "F116": -0.77, "H117": 0.35}, "gap_eV": {"r²SCAN+rVV10": 6.02, "HSE06-D3(BJ)": 6.89}, "dipole_e_Å": -0.27}, {"state": "the path's end", "is": "a minimum", "energy_eV": -2.22, "lengths_Å": {"Si74–F114": 1.6, "F116–H115": 0.93, "C94–H117": 1.09, "F114–H115": 1.76, "F116–H117": 5.14, "Si74–C94": 3.77}, "bonded_neighbours_Å": {"Si74": "O77 1.59, O78 1.61, O63 1.63, F114 1.60", "C94": "H96 1.09, H97 1.09, H117 1.09, H95 1.09", "F114": "Si74 1.60", "H115": "F116 0.93", "F116": "H115 0.93", "H117": "C94 1.09"}, "bader_charges_e": {"Si74": 3.25, "C94": 0.0, "F114": -0.85, "H115": 0.78, "F116": -0.79, "H117": 0.01}, "gap_eV": {"r²SCAN+rVV10": 5.95, "HSE06-D3(BJ)": 6.83}, "dipole_e_Å": -0.39}, {"state": "the surface after the step", "is": "a minimum", "lengths_Å": {"Si74–F114": 1.58}, "bonded_neighbours_Å": {"Si74": "F114 1.58, O77 1.60, O78 1.62, O63 1.64", "F114": "Si74 1.58"}, "bader_charges_e": {"Si74": 3.25, "F114": -0.84}, "gap_eV": {"r²SCAN+rVV10": 5.99, "HSE06-D3(BJ)": 6.85}, "band_edges_from_the_vacuum_eV": {"r²SCAN+rVV10": {"highest_filled": -7.38, "lowest_empty": -1.39}, "HSE06-D3(BJ)": {"highest_filled": -8.07, "lowest_empty": -1.22}}, "dipole_e_Å": -0.13}, {"state": "the first leaving gas", "is": "a molecule of CH₄", "lengths_Å": {"C94–H117": 1.09}, "bonded_neighbours_Å": {"C94": "H95 1.09, H97 1.09, H96 1.09, H117 1.09", "H117": "C94 1.09"}, "bader_charges_e": {"C94": 0.12, "H117": -0.04}, "homo_lumo_gap_eV": {"r²SCAN+rVV10": 9.68, "HSE06-D3(BJ)": 10.16}}, {"state": "the second leaving gas", "is": "a molecule of HF", "lengths_Å": {"F116–H115": 0.92}, "stiff_vibrations_per_cm": [4047], "bonded_neighbours_Å": {"H115": "F116 0.92", "F116": "H115 0.92"}, "bader_charges_e": {"H115": 0.75, "F116": -0.75}, "homo_lumo_gap_eV": {"r²SCAN+rVV10": 9.72, "HSE06-D3(BJ)": 10.72}}]}, "structures": {"about": "Positions in Å of the reacting groups and the atoms that hold them, with the vacuum along +z. The minima and saddles are r²SCAN+rVV10's. The slab is periodic in its plane, so two bonded atoms may be printed a cell apart.", "the path's start": "O63 7.05 2.73 13.53; Si74 7.35 1.80 14.87; O77 6.22 0.66 14.91; O78 8.78 1.02 14.88; C94 7.04 2.77 16.41; H95 7.72 3.59 16.63; H96 6.04 3.22 16.35; H97 6.98 2.06 17.24; F114 8.85 -0.35 17.84; H115 9.18 0.50 18.05; F116 9.42 2.21 18.20; H117 8.67 2.53 17.74", "the saddle": "O63 7.02 2.70 13.55; Si74 7.30 1.72 14.87; O77 6.11 0.66 14.81; O78 8.75 1.04 14.76; C94 6.60 3.17 16.13; H95 6.51 4.09 15.57; H96 5.75 2.50 15.95; H97 6.48 3.33 17.21; F114 7.51 0.81 16.97; H115 8.25 1.55 17.32; F116 8.85 2.56 17.38; H117 7.73 2.90 16.42", "the path's end": "O63 7.06 2.71 13.50; Si74 7.39 1.78 14.80; O77 6.25 0.69 14.99; O78 8.79 0.98 14.84; C94 3.93 3.29 14.75; H95 4.28 4.05 14.05; H96 4.00 2.31 14.28; H97 2.90 3.49 15.02; F114 7.31 2.75 16.06; H115 8.42 3.03 17.39; F116 9.15 3.22 17.95; H117 4.55 3.30 15.65"}, "notes_on_the_results": {"doubts": ["The path's start lies 0.52 eV above the adsorbed complex. No path up to it was converged, so a higher saddle may lie there."]}, "run_times": ["search for the step's paths with the learned potential PET-MAD and D3(BJ) (117 atoms): 2,332 s on 16 vCPUs (Intel Xeon).", "starts for a second search with the learned potential PET-MAD and D3(BJ) (117 atoms): 391 s on 8 vCPUs (AMD EPYC).", "searches for saddles and their ends with a learned potential, and not DFT (117 atoms): 73 s on one shared H100.", "single points on a second search's paths with the learned potential PET-MAD and D3(BJ) (117 atoms): 173 s on 4 vCPUs (AMD EPYC).", "search for the lowest product with the learned potential PET-MAD and D3(BJ), 2 runs (115 to 117 atoms): 406 to 431 s each on 16 vCPUs (AMD EPYC).", "first guesses at the step's saddles with the learned potential PET-MAD and D3(BJ) (115 atoms): 493 s on 16 vCPUs (AMD EPYC).", "relaxations with a learned potential, and not DFT (110 atoms): 25 s on one shared H100.", "checks of the proposed structures with the learned potential PET-MAD and D3(BJ) (115 atoms): 43 s on 8 vCPUs (Intel Xeon).", "search for adsorbed complexes with the learned potential PET-MAD and D3(BJ), 2 runs (117 atoms): 552 to 874 s each on 16 vCPUs (AMD EPYC).", "single points of a molecule or a capped cluster in HSE06-D3(BJ), ωB97M-V, r²SCAN+rVV10, in a triple-zeta basis, in PySCF, 8 runs (2 to 15 atoms): 8 to 102 s each on 8 vCPUs (AMD EPYC, Intel Xeon).", "CCSD(T) of a molecule or a capped cluster in a triple-zeta basis, with MP2 in a quadruple-zeta one, in PySCF, 5 runs (2 to 11 atoms): 5 to 57 s each on 8 vCPUs (AMD EPYC, Intel Xeon).", "CCSD(T) of a molecule or a capped cluster in a triple-zeta basis, with MP2 in a quadruple-zeta one, in PySCF, 3 runs (15 atoms): 179 to 300 s each on 16 vCPUs (AMD EPYC, Intel Xeon)."]}